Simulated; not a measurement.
{"formula": "NbVTe4", "space_group": "P2/m", "property": "Bader charges", "method": {"name": "r²SCAN+rVV10, with Bader's analysis of the density", "program": "our DFT code", "known_error": "In our tests on over 100 crystals, our DFT code's and VASP's mean charges of an element differed by 0.01 e in the median, and by about 0.3 e at most, in perchlorates, where our DFT code's match a calculation with all the electrons."}, "notes": ["Sites are numbered by element in the order of the structure's list, and are given only where an element's atoms differ by 0.05 e or more.", "A Bader charge is not an oxidation state: in a salt it's usually smaller, and in an alloy it also counts how the atoms share the space.", "Our own script averages the atoms' charges, and gives any maximum of the density on a bond between two like atoms of a non-metal or metalloid to those atoms.", "Electrons between the atoms, as in an electride, count as an atom's unless the density has a maximum there.", "The values leave out spin–orbit coupling.", "The remaining notes are on the crystal's structure and ground state.", "r²SCAN+rVV10 can give a metal moments that are too large, or that the real one lacks, and can choose the wrong order."], "caution": "The crystal's structure or ground state is in some doubt; see the notes after the results.", "structure": {"cell": {"a": 6.394, "b": 7.294, "c": 8.26, "beta": 121.65}, "sites": [["Nb", "1a", 0, 0, 0], ["Nb", "1b", 0, 0.5, 0], ["V", "2j", 0.5, 0.2706, 0], ["Te", "2m", 0.4934, 0, 0.7599], ["Te", "2n", 0.4911, 0.5, 0.7408], ["Te", "4o", 0.0025, 0.251, 0.7452]], "relaxed_in": "r²SCAN+rVV10", "starting_structure": "a calculated one from the Alexandria database"}, "values": {"mean_charges_e": {"Nb": 1.28, "V": 1.12, "Te": -0.6}, "charges_of_unlike_sites_e": {"Te1": -0.63, "Te2": -0.64, "Te3": -0.56}, "mean_basin_volumes_Å3": {"Nb": 15.3, "V": 11.6, "Te": 34.3}}, "ground_state": {"method": "r²SCAN+rVV10", "program": "our DFT code", "energy_above_hull_meV_per_atom": 62, "magnetic_order": "antiferromagnetic", "kind_of_order_is_decided_in_this_method": false}, "notes_on_the_results": {"notes": ["The remaining notes are on the crystal's structure and ground state.", "The crystal's relaxation began in space group P2/m with 6 atoms in the primitive cell, and didn't keep that symmetry.", "The magnetic order is undecided, since the lowest states are too close to rank with confidence.", "The pattern of the opposed spins is in doubt, since the order that was lowest in rougher runs seems to lack a change of structure by which the ground state gained.", "Against the structure on which the magnetic orders were first compared, the lowest one's relaxation shifts atoms by up to 0.15 Å."]}, "run_times": {"this_property": ["Our DFT code, r²SCAN+rVV10 single point with Bader charges (24 atoms, 144 k-points, spin-polarised): 1.9 min on 16 vCPUs (AMD EPYC)."]}}